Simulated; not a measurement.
{"formula": "NiRu2Ga3", "space_group": "Cmmm", "property": "surface energy and work function", "of": {"face": "(1 1 0)", "terminations": ["Ni, with Ga at 0.65 Å beneath it as cut", "Ga, with Ru at 0.68 Å beneath it as cut"]}, "method": {"name": "r²SCAN on a slab", "program": "dft", "known_error": "In our r²SCAN tests, work functions were 0.2 eV too low on average and up to 0.7 (37 faces of 16 crystals), and five elements' mean surface energies within 21% of measurement; compounds' are untested."}, "notes": ["The slab has no spin, so any moment that Ni would take up at the face is left out.", "The surface stress is rough: in our test on one face of a metal, it went from 0.8 to 1.9 N/m with the mesh and the thickness.", "The cut breaks 20.0 Ni–Ga (2.56 to 2.59 Å), 20.0 Ru–Ga (2.56 Å), 15.0 Ga–Ga (2.91 to 2.93 Å), 10.0 Ni–Ru (2.86 Å) and 5.0 Ru–Ru (3.05 Å) bonds per nm², for the two new faces together.", "The slab's two sides differ, so its energy and stress are their means, and any pair of numbers is in the order of the terminations.", "The slab is bare and stoichiometric. A learned potential (PET-OMat) chose its cut and starting positions, from which r²SCAN relaxed it, with its middle held. A reconstruction may have been missed, and no other thickness was tried."], "structure": {"cell": {"a": 4.108, "b": 12.458, "c": 3.056}, "sites": [["Ni", "2a", 0, 0, 0], ["Ru", "4i", 0, 0.3406, 0], ["Ga", "2c", 0.5, 0, 0.5], ["Ga", "4j", 0, 0.1675, 0.5]], "relaxed_in": "r²SCAN", "starting_structure": "a guess, made by putting other elements into another crystal's structure, and relaxing or resizing it with learned potentials", "slab": {"atoms": 24, "thickness_A": 15.6, "surface_cell": {"a": 3.06, "b": 6.56, "gamma": 90.0}}}, "values": {"mean_surface_energy_J_per_m2": 2.07, "work_function_eV": [4.32, 4.42], "mean_tensile_surface_stress_averaged_over_directions_N_per_m": 1.5, "outer_atoms_move_out_from_slab_middle_A": [{"Ni": -0.25}, {"Ga": -0.1}]}, "ground_state": {"method": "r²SCAN", "program": "dft", "energy_above_hull_meV_per_atom": 0, "magnetic_order": "none"}, "notes_on_the_results": {"notes": ["Another cut of this face gives 2.05 J/m²."]}, "run_times": {"this_property": ["The learned potential PET-OMat, first guess at the structure, which DFT may not use (6 atoms): 9 s on 4 vCPUs (AMD EPYC).", "The learned potential PET-OMat, screening and relaxations of candidate slabs, 3 runs (at most 112 atoms): from 39 s (1 face) to 2.6 min (13 faces) on 16 vCPUs (Intel Xeon), summing to 4.4 min.", "r²SCAN relaxation in a fixed cell, 4 runs (cell with vacuum): from 24 s (18 atoms, 108 k-points, 4 steps) to 2.8 min (48 atoms, 36 k-points, 5 steps) on 16 vCPUs (Intel Xeon), summing to 6.6 min.", "r²SCAN single point, 8 runs: from 17 s (6 atoms, 2,772 k-points) to 3.6 min (60 atoms, 70 k-points, cell with vacuum) on 16 vCPUs (Intel Xeon), summing to 9.8 min.", "Together these used 5.5 vCPU-hours.", "These runs were for 4 cuts of its faces together."]}}